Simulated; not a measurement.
{"formula": "Mg2NiRuSb2", "space_group": "Ibam", "property": "optical response and colour of a metal", "method": {"name": "r²SCAN", "program": "dft", "known_error": "In our tests on 21 metals, its reflectance near 633 nm missed the measured one by 4 percentage points in the median, but by 19 to 28 in copper, TiN and AuAl₂, and in an earlier test by 38 in VN."}, "notes": ["The spectrum is that of independent particles, without local fields or spin–orbit coupling. The free electrons' damping isn't calculated, but taken as 0.1 eV. The transitions between bands are smeared by 0.1 eV, and their lifetimes, which would smooth peaks and dips, are left out.", "A reflectance is a flat surface's at normal incidence, and the colour is that of its mirror reflection in daylight. They and ε are means over polarisations. The film is free-standing and has that mean ε, and the sunlight is AM1.5G. The sphere is far smaller than the wavelength, and a value for a range is a mean over photon energy. The dip is the lowest clear local minimum from 390 to 750 nm, and its place is only rough.", "The lowest plasmon is taken as the first energy at which ε₁ rises through zero with an ε₂ under 2, or under 5 if that zero is sharp. The strongest peak of energy loss can lie far higher. Over 8 eV ε₁ often grazes zero, so the plasmon can be many eV wide, and another zero could have counted. Its energy hasn't been tested against measurement."], "values": {"unscreened_plasma_energy_of_free_electrons_eV": 2.84, "least_unscreened_plasma_energy_over_polarisations_eV": 2.54, "polarisation_of_plasmon_and_onset": "along c", "lowest_plasmon_eV": 17.0, "interband_onset_eV": null, "reflectance_percent": {"450 nm": 35, "550 nm": 33, "633 nm": 35, "650 nm": 36}, "permittivity_at_633_nm": {"ε1": 4.2, "ε2": 9.8}, "dip_in_reflectance": {"wavelength_nm": 480, "reflectance_percent": 32}, "interband_ε2": {"0.5 eV": 40, "0.75 eV": 21, "1 eV": 21, "1.25 eV": 16, "1.5 eV": 12, "2 eV": 9.6, "3 eV": 11, "5 eV": 7.2}, "colour_CIELAB": {"L*": 65, "a*": 3, "b*": -2, "C*": 4}, "sunlight_absorbed_by_an_opaque_piece_percent": 56, "daylight_through_a_10_nm_film_percent": 44, "width_of_hyperbolic_range_eV": 0.0, "absorption_of_a_small_sphere_in_water_um2_per_um3": {"400 to 700 nm": 13, "700 to 1350 nm": 9.4}, "mean_interband_ε2_from_800_to_2500_nm": 20}, "structure": {"cell": {"a": 5.932, "b": 12.446, "c": 6.138}, "sites": [["Mg", "8j", 0.2502, 0.1399, 0], ["Ni", "4a", 0, 0, 0.25], ["Ru", "4b", 0.5, 0, 0.25], ["Sb", "8j", 0.2437, 0.874, 0]], "relaxed_in": "r²SCAN", "starting_structure": "a calculated one from the Alexandria database"}, "ground_state": {"method": "r²SCAN", "program": "dft", "energy_above_hull_meV_per_atom": 53, "magnetic_order": "none"}, "notes_on_the_results": {"notes": ["The free electrons' plasma energy is 2.84 eV (3.0 along a, 2.5 along b and 3.0 along c). The plasmon is given for light polarised along c, where the crystal conducts best. That polarisation's ε₁ first rises through zero at 1.54 eV, but with an ε₂ of 13 that is too damped to count as a plasmon. The lowest zero that is sharp, or has little loss, is the plasmon at 17.00 eV.", "Up to 8 eV, the mean ε₂ of the transitions between bands has local peaks of 15 at 3.7 eV and 9.9 at 6.3 eV. For light polarised along c, the ε₂ of the transitions between bands is already over 1 at 0.3 eV, the lowest energy that is looked at, so no onset is given. A clear window, in which it stays under 1 just above the plasmon, is looked for only where the plasmon lies under 5 eV.", "At 633 nm, by axis, ε is 7.4 + 11i along a, 2.5 + 5.0i along b and 2.8 + 13i along c. Depending on the polarisation, it reflects 39% along a, 24% along b and 43% along c, a contrast of 19 points.", "Between 0.5 and 5 eV, a small sphere of it in water absorbs with its most prominent peak at 1.83 eV, where its cross-section for each volume is 14 μm² per μm³ and ε is 1.1 + 6.2i for the polarisation that absorbs most. By 5 eV that cross-section has risen further, to 53. The sphere's plasmon needs ε₁ near −3.5 and a small ε₂.", "From 0.80 eV to 1.69 eV, ε₁ is negative for one polarisation and positive for another, and that is the widest of several such stretches. But to count as hyperbolic it has to be larger in size than ε₂ in both, and no such range is 0.05 eV wide. Within that stretch it comes nearest at 0.92 eV, where ε is 5.8 + 19i along a, −8.1 + 22i along b and −0.39 + 23i along c."]}, "run_times": {"this_property": ["r²SCAN single point with independent-particle optics (12 atoms, 256 k-points, 172 bands, k·p interpolation between the k-points): 4.0 min on 4 vCPUs (Intel Xeon)."]}}